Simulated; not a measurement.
{"formula": "Ba5Sb2", "space_group": "C2/c", "property": "orbital make-up of the electronic states", "method": {"name": "r²SCAN+rVV10, with Löwdin's projections of the states", "program": "our DFT code", "known_error": "In our tests on 61 crystals, our DFT code and VASP agreed within 0.05 eV on a centre and 1 point on a share nine times in ten, but another choice of orbitals often changes a share by 10 to 60% of itself, and typically moves a centre by 0.1 eV, or by 0.3 for an early metal's d and 0.7 for a metal's p."}, "notes": ["Our DFT code projects the states on free atoms' orbitals, made orthogonal by Löwdin's method, and our own script averages over energy, so counts and shares are approximate.", "A shell's centre is the mean energy of the middle 80% of its filled states, over all its element's atoms, and its marks are the means around their 10% and 90% points. Its count includes its share of the bonds, so a formally empty shell has one too.", "Energies are from the valence-band top, and states are counted down to −17 eV. A shell may have gaps between its marks, so its centre is a mean and needn't be a level. Weight in a distant band can pull a mark far out, and the centre too.", "The shares of the highest filled and the lowest empty state are means over any states that are degenerate with them. Those within 0.3 eV can differ, since a flatter band nearby can outweigh that state.", "The rest of the states lies in shells that aren't named, such as most elements' outer s, or in no orbital, as between the atoms. Most metals' empty p shells aren't projected on, so their neighbours' counts and shares take in part of that weight.", "The empty d shell of Ba is projected on for the shares, and not for the counts.", "The d shell of Ba is wide enough to take in part of the neighbours' states, so its weight in the filled states can be too high.", "These states are calculated without spin–orbit coupling, which would split Ba 5p and Sb 5p.", "The remaining notes are on the crystal's structure and ground state.", "r²SCAN+rVV10 can choose the wrong magnetic order, or give one to a crystal that really has none."], "caution": "The crystal's structure or ground state is in some doubt; see the notes after the results.", "structure": {"cell": {"a": 18.626, "b": 7.759, "c": 9.26, "beta": 97.64}, "sites": [["Ba", "4e", 0, 0.1036, 0.25], ["Ba", "8f", 0.088, 0.3864, 0.9247], ["Ba", "8f", 0.2219, 0.0828, 0.3206], ["Sb", "8f", 0.1067, 0.1888, 0.5869]], "relaxed_in": "r²SCAN+rVV10", "starting_structure": "a calculated one from the Alexandria database"}, "values": {"filled_shells": {"Ba 5p": {"electrons_per_atom": 6.0, "centre_eV": -14.53, "lower_mark_eV": -14.8, "upper_mark_eV": -14.3}, "Sb 5s": {"electrons_per_atom": 1.8, "centre_eV": -8.85, "lower_mark_eV": -9.1, "upper_mark_eV": -8.4}, "Sb 5p": {"electrons_per_atom": 4.9, "centre_eV": -2.1, "lower_mark_eV": -2.7, "upper_mark_eV": -1.5}}, "shares_within_0.3_eV_of_the_valence_band_top_percent": {"Ba 5d": 73, "Sb 5p": 7, "the rest": 20}, "shares_within_0.3_eV_of_the_conduction_band_bottom_percent": {"Ba 5d": 79, "Sb 5p": 4, "Sb 5s": 1, "the rest": 17}, "shares_of_the_highest_filled_state_percent": {"Ba 5d": 70, "Sb 5p": 6, "the rest": 23}, "shares_of_the_lowest_empty_state_percent": {"Ba 5d": 84, "Sb 5p": 1, "the rest": 15}}, "ground_state": {"method": "r²SCAN+rVV10", "program": "our DFT code", "energy_above_hull_meV_per_atom": 25, "magnetic_order": "ferrimagnetic", "kind_of_order_is_decided_in_this_method": false}, "notes_on_the_results": {"notes": ["The highest energy at which Ba 5p holds most of the states is −14.21 eV, and the next band begins 5.00 eV above that.", "The remaining notes are on the crystal's structure and ground state.", "The magnetic order is undecided, since a rougher run with opposed spins, which are slight within the atomic spheres, ended near or below parallel spins and wasn't followed up.", "In its magnetic order, a distortion shifts atoms by up to 0.04 Å, which is averaged out in the structure that is given.", "In r²SCAN+rVV10, a gap as narrow as this crystal's is often half the real one, or less."]}, "run_times": {"this_property": ["Our DFT code, r²SCAN+rVV10 single point with density of states, 2 runs (14 atoms, 4×4×4 k-mesh, 384-point k-mesh for the density of states, spin-polarised): 13 min each on 16 vCPUs (AMD EPYC).", "Of these, the runs added for the analysis of the shells (methods run: r²SCAN+rVV10) used 3.5 vCPU-hours.", "Of these, the runs added for the analysis of the band edges (methods run: r²SCAN+rVV10) used 3.4 vCPU-hours.", "A calculation may also rest on runs that weren't added for it."]}}